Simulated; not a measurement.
{"formula": "PbO2", "space_group": "Pbcn", "property": "band gap", "method": {"name": "HSE06, without phonons or spin–orbit coupling, but for the values that name the coupling", "program": "dft"}, "notes": ["The change that spin–orbit coupling makes to the gap is from HSE06 made self-consistent with it."], "caution": "The crystal's structure or ground state is in some doubt; see the notes after the results.", "structure": {"cell": {"a": 5.045, "b": 5.949, "c": 5.478}, "sites": [["Pb", "4c", 0, 0.1791, 0.25], ["O", "8d", 0.2324, 0.0957, 0.5722]], "relaxed_in": "r²SCAN", "starting_structure": "a measured one from the Crystallography Open Database"}, "values": {"band_gap_eV": 0.2, "gap_type": "direct", "valence_top_at": "Γ", "conduction_bottom_at": "Γ", "least_direct_gap_eV": 0.2, "band_gap_with_spin_orbit_eV": 0.22, "least_direct_gap_with_spin_orbit_eV": 0.22}, "measured": ["Measured on PbO2 (β, P42/mnm): optical gap 1.7 eV."], "ground_state": {"method": "r²SCAN", "program": "dft", "energy_above_hull_meV_per_atom": 0, "band_gap_eV": 0.0, "band_gap_with_spin_orbit_eV": 0.0, "magnetic_order": "none"}, "notes_on_the_results": {"notes": ["The remaining notes are on the crystal's structure and ground state.", "The ground state's bands, in r²SCAN, touch or overlap only slightly, and that functional can close a real gap."], "on_the_method": {"known_error": "In our tests on 27 semiconductors to which it gave under 1 eV, HSE06 missed the measured gap by 0.2 eV on average."}}, "run_times": {"this_property": ["HSE06 single point with band energies, 6 runs (12 atoms): from 59 s (108 k-points, bands at 4 k-points) to 97 s (5×5×5 k-mesh, bands at 7 k-points) on 16 vCPUs (AMD EPYC), summing to 7.7 min.", "HSE06+SOC single point with band energies, 3 runs (12 atoms, 5×5×5 k-mesh): from 2.6 min (bands at 2 k-points) to 6.5 min (bands at 7 k-points) on 32 vCPUs (AMD EPYC), summing to 16 min.", "Together these used 10 vCPU-hours."]}}